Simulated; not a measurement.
{"formula": "WRuB", "space_group": "Pnma", "property": "plasma frequency and Fermi velocity", "method": {"name": "r²SCAN", "program": "The DFT code and BoltzTraP2 26.3.1", "known_error": "In our tests on 28 metals, its plasma frequencies missed the measured ones by 13% in the median and were mostly too high, most of all in the magnets Fe and FeSn, at 1.7 and 2.6 times the measured."}, "notes": ["BoltzTraP2 interpolated the bands from 1666 irreducible k-points. The sums over the Fermi surface are at 300 K, without spin–orbit coupling. The plasma frequency is Drude's, unscreened. All electrons are taken to have one mean free path λ, which isn't calculated. Correlations that make electrons heavier are left out."], "structure": {"cell": {"a": 6.872, "b": 2.822, "c": 7.228}, "sites": [["W", "4c", 0.0122, 0.25, 0.1724], ["Ru", "4c", 0.169, 0.25, 0.5322], ["B", "4c", 0.2624, 0.25, 0.8224]], "relaxed_in": "r²SCAN", "starting_structure": "a calculated one, made by putting other elements into a structure from the Materials Project or the Crystallography Open Database and relaxing it with the learned potential PET-OMat"}, "values": {"plasma_frequency_eV": 4.06, "rms_fermi_velocity_1e5_m_per_s": 4.11, "resistivity_times_mean_free_path_1e-16_ohm_m2": 13.2, "lowest_plasma_frequency_eV": 2.47, "highest_plasma_frequency_eV": 5.92, "resistivity_times_mean_free_path_along_best_axis_1e-16_ohm_m2": 6.93, "resistivity_times_mean_free_path_along_worst_axis_1e-16_ohm_m2": 28.6}, "ground_state": {"method": "r²SCAN", "program": "dft", "energy_above_hull_meV_per_atom": 51, "magnetic_order": "none"}, "notes_on_the_results": {"notes": ["The plasma frequency is 5.92 eV along b, 2.88 along a and 2.47 along c, with a root mean square of 4.06. On their own k-mesh, these sums have 0.44 states per eV and atom at the Fermi level.", "The resistivity times λ is 6.93 × 10⁻¹⁶ Ω m² along b, 20.9 along a and 28.6 along c, with a harmonic mean of 13.2.", "The remaining notes are on the crystal's structure and ground state.", "Another structure of this formula, one from Alexandria in space group C2/m, lies 19 meV per atom below the crystal."]}, "run_times": {"this_property": ["r²SCAN single point with band energies, 8 runs (12 atoms, 350 k-points): from 8 s (bands at 252 k-points) to 19 s (bands at 833 k-points) on 16 vCPUs (AMD EPYC), summing to 1.8 min.", "BoltzTraP2, band interpolation and Boltzmann transport, 4 runs (12 atoms, 6 bands): from 3 s (105 irreducible k-points) to 14 s (1,666 irreducible k-points) on 4 vCPUs (AMD EPYC), summing to 25 s.", "Together these used 30 vCPU-minutes."]}}